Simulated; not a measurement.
{"formula": "Zr4InAl", "space_group": "C2/m", "property": "orbital make-up of the electronic states", "method": {"name": "r²SCAN, with Löwdin's projections of the states", "program": "our DFT code", "known_error": "In our tests on 61 crystals, our DFT code and VASP agreed within 0.05 eV on a centre and 1 point on a share nine times in ten, but another choice of orbitals often changes a share by 10 to 60% of itself, and typically moves a centre by 0.1 eV, or by 0.3 for an early metal's d and 0.7 for a metal's p."}, "notes": ["Our DFT code projects the states on free atoms' orbitals, made orthogonal by Löwdin's method, and our own script averages over energy, so counts and shares are approximate.", "A shell's centre is the mean energy of the middle 80% of its filled states, over all its element's atoms, and its marks are the means around their 10% and 90% points. Its count includes its share of the bonds, so a formally empty shell has one too.", "Energies are from the Fermi level, and states are counted down to −17 eV. A shell may have gaps between its marks, so its centre is a mean and needn't be a level. Weight in a distant band can pull a mark far out, and the centre too.", "Densities of states are of both spins, and are converged to about 5%, except beside narrow peaks and in dips. Those at the Fermi level are averaged over about 0.1 eV, so beside a steep edge they take in its tail.", "The rest of the states lies in shells that aren't named, such as most elements' outer s, or in no orbital, as between the atoms. Most metals' empty p shells aren't projected on, so their neighbours' counts and shares take in part of that weight.", "These states are calculated without spin–orbit coupling, which would split In 5p."], "structure": {"cell": {"a": 10.572, "b": 3.278, "c": 8.106, "beta": 112.49}, "sites": [["Zr", "4i", 0.3368, 0, 0.1758], ["Zr", "4i", 0.3396, 0, 0.6628], ["In", "2a", 0, 0, 0], ["Al", "2c", 0, 0, 0.5]], "relaxed_in": "r²SCAN", "starting_structure": "a calculated one from the Alexandria database"}, "values": {"filled_shells": {"Zr 4d": {"electrons_per_atom": 3.1, "centre_eV": -1.31, "lower_mark_eV": -3.7, "upper_mark_eV": -0.3}, "In 5s": {"electrons_per_atom": 1.1, "centre_eV": -6.07, "lower_mark_eV": -7.5, "upper_mark_eV": -3.3}, "In 5p": {"electrons_per_atom": 2.3, "centre_eV": -2.34, "lower_mark_eV": -5.0, "upper_mark_eV": -0.6}, "Al 3p": {"electrons_per_atom": 2.3, "centre_eV": -2.17, "lower_mark_eV": -4.5, "upper_mark_eV": -0.5}}, "states_at_the_fermi_level_per_eV_per_atom": 0.57, "mean_states_per_eV_per_atom_in_ranges_from_the_fermi_level": {"−1.5 to 0 eV": 1.08, "−0.3 to 0 eV": 1.0, "0 to 0.3 eV": 0.48, "0 to 1.5 eV": 0.75}, "shares_at_the_fermi_level_percent": {"Zr 4d": 75, "Al 3p": 9, "In 5p": 7, "In 5s": 1, "the rest": 9}, "states_at_the_fermi_level_per_eV_per_atom_of_its_element": {"Zr 4d": 0.64, "In 5s": 0.018, "In 5p": 0.24, "Al 3p": 0.3}}, "ground_state": {"method": "r²SCAN", "program": "our DFT code", "energy_above_hull_meV_per_atom": 76, "magnetic_order": "none"}, "notes_on_the_results": {"notes": ["Within 1.5 eV of the Fermi level the density of states, per eV and atom and averaged over about 0.1 eV, is highest (1.44) at −0.35 eV. It stays above half of that from −2.23 to −0.08 eV, which reaches beyond those 1.5 eV. Within 1.5 eV of the Fermi level it is lowest (0.47) at +0.20 eV."]}, "run_times": {"this_property": ["Our DFT code, r²SCAN single point with density of states (6 atoms, 12×12×12 k-mesh, 22×22×22 k-mesh for the density of states): 59 s on 16 vCPUs (AMD EPYC)."]}}